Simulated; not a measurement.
{"material": "Tl(0001) on NiSi(111) (MnP structure)", "family": "metal films on silicides and a germanide", "design": {"metal": "Tl(0001)", "substrate": "NiSi(111)"}, "interface": "Tl(0001) on NiSi(111) (MnP structure)", "metal_structure": "hcp", "model": "A clean film on a clean face, at 0 K. It is strained to a common cell with at least six of its atoms to a layer, and never to a smaller one or a multiple of that, even where the two lattices match, so it usually meets the face at many different sites. The work of adhesion is the work to part them, or twice the metal's surface energy if that is less. The contact angle follows from it by the Young–Dupré equation.", "method": "r²SCAN+rVV10 with PAW at 450 eV, in the DFT code. The learned potential PET-MAD searched for the face's reconstruction and the film's placing, and DFT relaxed the lowest that it found, with the ceramic's lower half held and the film's outer layers rigid. There is no dipole correction. Each material's crystal and surface energy, and an insulator's band edges, were calculated once beforehand, and aren't among this design's timed runs.", "check_against_measurements": {"summary": "No measurement of wetting was found for these crystals, so the values are unchecked. On insulating oxides and halides, the same method's changes were 0.73 J/m² off, against 0.84 for predicting none.", "properties": {}}, "work_of_adhesion_J_per_m2": 0.94, "work_to_part_J_per_m2": 1.47, "work_to_part_before_sides_relax_J_per_m2": 1.65, "work_to_part_by_PET_MAD_J_per_m2": 1.22, "given_back_as_sides_relax_J_per_m2": {"film": 0.12, "ceramic": 0.06}, "contact_angle_degrees": 0, "metal_surface_energy_J_per_m2": 0.47, "ceramic_surface_energy_mean_of_both_faces_J_per_m2": 2.08, "first_layer_above_highest_ceramic_atom_angstrom": 1.87, "first_layer_to_nearest_ceramic_atom": {"Tl–Ni": {"least_angstrom": 2.62, "mean_angstrom": 2.83, "film_atoms": 7, "film_atoms_near_the_least": 6, "near_means_within_angstrom": 0.35}, "Tl–Si": {"least_angstrom": 2.94, "mean_angstrom": 3.01, "film_atoms": 7, "film_atoms_near_the_least": 7, "near_means_within_angstrom": 0.35}}, "in_the_top_angstrom_of_a_cell_of_the_bare_face": "3 Ni and 4 Si", "area_angstrom2": 75.8, "film_principal_strains": [0.0386, -0.0112], "angle_as_laid_between_film_shortest_in_plane_bond_and_face_shortest_repeat_degrees": 29.5, "k_mesh": [4, 2, 1], "crystals": ["NiSi is indexed in Pnma, with a = 5.106 Å, b = 3.337 Å, c = 5.549 Å, as DFT relaxed it. It started from the Crystallography Open Database's entry 2300558, which PET-MAD relaxed first."], "structure_relaxed_by_PET_MAD": {"cell_angstrom": [[6.1, 0.0, 0.0], [2.45, 12.424, 0.0], [0.0, 0.0, 30.487]], "elements": ["Ni", "Ni", "Si", "Si", "Ni", "Ni", "Si", "Si", "Si", "Si", "Ni", "Ni", "Si", "Si", "Ni", "Ni", "Ni", "Ni", "Si", "Si", "Ni", "Ni", "Si", "Si", "Si", "Si", "Ni", "Ni", "Si", "Si", "Ni", "Ni", "Ni", "Ni", "Si", "Si", "Ni", "Ni", "Si", "Si", "Si", "Si", "Ni", "Ni", "Si", "Si", "Ni", "Ni", "Ni", "Ni", "Si", "Si", "Ni", "Ni", "Si", "Si", "Si", "Si", "Ni", "Ni", "Si", "Si", "Ni", "Ni", "Tl", "Tl", "Tl", "Tl", "Tl", "Tl", "Tl", "Tl", "Tl", "Tl", "Tl", "Tl", "Tl", "Tl", "Tl", "Tl", "Tl", "Tl", "Tl", "Tl", "Tl", "Tl", "Tl", "Tl", "Tl", "Tl", "Tl", "Tl"], "positions_angstrom": [[2.538, 3.434, 5.5], [6.813, 9.646, 5.5], [6.475, 2.966, 5.784], [4.65, 9.179, 5.784], [4.787, 4.543, 6.157], [2.962, 10.755, 6.157], [6.351, 6.2, 6.136], [4.526, 12.412, 6.136], [2.616, 5.547, 6.048], [6.89, 11.759, 6.048], [6.001, 0.843, 6.418], [4.176, 7.055, 6.418], [4.192, 2.265, 6.472], [2.367, 8.477, 6.472], [1.982, 1.948, 7.347], [6.257, 8.16, 7.347], [1.037, 4.431, 7.529], [5.311, 10.644, 7.529], [4.9, 4.106, 8.31], [3.075, 10.318, 8.31], [3.174, 5.622, 8.47], [7.448, 11.834, 8.47], [0.301, 1.17, 8.656], [4.575, 7.382, 8.656], [2.752, 0.187, 8.691], [7.027, 6.4, 8.691], [4.16, 1.95, 8.837], [2.335, 8.162, 8.837], [2.442, 3.48, 9.061], [6.717, 9.692, 9.061], [6.302, 3.158, 9.784], [4.477, 9.371, 9.784], [5.329, 5.641, 10.058], [3.5, 11.852, 10.066], [3.084, 5.342, 10.763], [7.356, 11.557, 10.78], [3.183, 0.646, 11.011], [1.372, 6.866, 10.993], [4.601, 2.392, 11.15], [2.78, 8.618, 11.144], [0.943, 1.417, 11.203], [5.231, 7.633, 11.182], [2.35, 3.178, 11.359], [6.628, 9.392, 11.354], [6.753, 4.71, 11.536], [4.908, 10.907, 11.556], [4.508, 4.399, 12.264], [2.658, 10.604, 12.303], [5.365, 0.646, 12.551], [3.56, 6.857, 12.517], [3.146, 0.32, 13.355], [1.365, 6.572, 13.345], [1.405, 1.794, 13.476], [5.662, 7.999, 13.454], [2.959, 3.389, 13.706], [7.171, 9.59, 13.738], [5.289, 2.645, 13.684], [3.396, 8.816, 13.681], [6.834, 4.307, 13.751], [4.941, 10.492, 13.777], [5.117, 5.86, 14.002], [3.208, 12.084, 14.06], [2.958, 5.459, 14.541], [7.145, 11.652, 14.589], [7.352, 13.657, 16.366], [10.868, 11.639, 16.51], [7.907, 10.008, 16.622], [7.142, 16.985, 16.61], [10.21, 15.262, 16.326], [13.334, 20.591, 16.277], [10.182, 18.926, 16.573], [9.014, 12.604, 19.341], [6.076, 10.838, 19.496], [9.242, 9.03, 19.432], [8.855, 16.164, 19.407], [11.971, 14.373, 19.408], [8.662, 19.726, 19.413], [11.793, 17.936, 19.503], [6.974, 12.8, 22.229], [10.11, 11.025, 22.229], [7.145, 9.25, 22.229], [6.802, 16.35, 22.229], [9.938, 14.575, 22.229], [12.731, 19.9, 22.229], [9.766, 18.125, 22.229], [9.007, 12.8, 24.987], [6.043, 11.025, 24.987], [9.179, 9.25, 24.987], [8.836, 16.35, 24.987], [11.971, 14.575, 24.987], [8.664, 19.9, 24.987], [11.8, 18.125, 24.987]]}, "structure_relaxed_by_DFT": {"cell_angstrom": [[6.1, 0.0, 0.0], [2.45, 12.424, 0.0], [0.0, 0.0, 30.487]], "elements": ["Ni", "Ni", "Si", "Si", "Ni", "Ni", "Si", "Si", "Si", "Si", "Ni", "Ni", "Si", "Si", "Ni", "Ni", "Ni", "Ni", "Si", "Si", "Ni", "Ni", "Si", "Si", "Si", "Si", "Ni", "Ni", "Si", "Si", "Ni", "Ni", "Ni", "Ni", "Si", "Si", "Ni", "Ni", "Si", "Si", "Si", "Si", "Ni", "Ni", "Si", "Si", "Ni", "Ni", "Ni", "Ni", "Si", "Si", "Ni", "Ni", "Si", "Si", "Si", "Si", "Ni", "Ni", "Si", "Si", "Ni", "Ni", "Tl", "Tl", "Tl", "Tl", "Tl", "Tl", "Tl", "Tl", "Tl", "Tl", "Tl", "Tl", "Tl", "Tl", "Tl", "Tl", "Tl", "Tl", "Tl", "Tl", "Tl", "Tl", "Tl", "Tl", "Tl", "Tl", "Tl", "Tl"], "positions_angstrom": [[2.538, 3.434, 5.5], [6.813, 9.646, 5.5], [6.475, 2.966, 5.784], [4.65, 9.179, 5.784], [4.787, 4.543, 6.157], [2.962, 10.755, 6.157], [6.351, 6.2, 6.136], [4.526, 12.412, 6.136], [2.616, 5.547, 6.048], [6.89, 11.759, 6.048], [6.001, 0.843, 6.418], [4.176, 7.055, 6.418], [4.192, 2.265, 6.472], [2.367, 8.477, 6.472], [1.982, 1.948, 7.347], [6.257, 8.16, 7.347], [1.037, 4.431, 7.529], [5.311, 10.644, 7.529], [4.9, 4.106, 8.31], [3.075, 10.318, 8.31], [3.174, 5.622, 8.47], [7.448, 11.834, 8.47], [0.301, 1.17, 8.656], [4.575, 7.382, 8.656], [2.752, 0.187, 8.691], [7.027, 6.4, 8.691], [4.16, 1.95, 8.837], [2.335, 8.162, 8.837], [2.442, 3.48, 9.061], [6.717, 9.692, 9.061], [6.302, 3.158, 9.784], [4.477, 9.371, 9.784], [5.328, 5.627, 10.048], [3.497, 11.845, 10.051], [3.072, 5.333, 10.767], [7.344, 11.551, 10.778], [3.17, 0.644, 11.01], [1.357, 6.859, 11.0], [4.587, 2.407, 11.149], [2.764, 8.625, 11.132], [0.922, 1.403, 11.199], [5.209, 7.621, 11.168], [2.331, 3.165, 11.346], [6.61, 9.384, 11.348], [6.726, 4.692, 11.539], [4.888, 10.9, 11.541], [4.469, 4.398, 12.3], [2.631, 10.604, 12.314], [5.327, 0.649, 12.541], [3.522, 6.864, 12.503], [3.108, 0.319, 13.346], [1.334, 6.549, 13.342], [1.353, 1.784, 13.455], [5.623, 7.993, 13.414], [2.891, 3.379, 13.692], [7.113, 9.59, 13.719], [5.247, 2.631, 13.72], [3.377, 8.821, 13.679], [6.772, 4.299, 13.732], [4.89, 10.498, 13.73], [5.09, 5.877, 14.004], [3.17, 12.088, 14.074], [2.938, 5.444, 14.5], [7.098, 11.645, 14.555], [7.378, 13.584, 16.381], [10.966, 11.54, 16.432], [8.022, 9.924, 16.509], [7.133, 16.896, 16.551], [10.219, 15.181, 16.311], [13.315, 20.529, 16.25], [10.134, 18.769, 16.557], [9.128, 12.728, 19.162], [6.216, 10.947, 19.355], [9.328, 9.174, 19.324], [8.981, 16.296, 19.279], [12.087, 14.51, 19.313], [8.716, 19.887, 19.247], [11.868, 18.086, 19.391], [6.967, 12.772, 21.992], [10.103, 10.997, 21.992], [7.138, 9.222, 21.992], [6.795, 16.322, 21.992], [9.931, 14.547, 21.992], [12.724, 19.872, 21.992], [9.76, 18.097, 21.992], [9.0, 12.772, 24.75], [6.036, 10.997, 24.75], [9.172, 9.222, 24.75], [8.829, 16.322, 24.75], [11.964, 14.547, 24.75], [8.657, 19.872, 24.75], [11.793, 18.097, 24.75]]}, "work_of_adhesion_is_capped": "The calculated work to part is larger than the metal's own work of cohesion, so the work of adhesion is the latter. The work to part is the interface's, and a margin of under about 0.1 J/m² doesn't settle which would break first.", "notes_on_the_results": {"warnings": ["The ceramic's top, from which the height is taken, is at its highest Ni, and 0.22 Å above the bare face's. Of the atoms in its outer 1 Å, 2 of 6 Ni have risen by 0.16 to 0.23 Å. The rest have kept their heights within 0.1 Å."]}, "run_times": ["search of a film's placings with PET-MAD (92 atoms): 50 s on 16 vCPUs (AMD EPYC).", "r²SCAN+rVV10 relaxation of a slab, 5 runs (28 to 92 atoms): 61 to 280 s each on 16 vCPUs (AMD EPYC)."]}